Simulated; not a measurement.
{"material": "amorphous NbYO₄ on 4H-SiC", "family": "amorphous insulators on GaN and silicon carbide", "design": {"channel": "4H-SiC", "host": "Y", "guest": "Nb", "share": 0.5, "nitrogen": 0}, "what": "one periodic stack of amorphous NbYO₄ and 4H-SiC(0001), with two interfaces", "formula": "Nb15Y15C120H24O72Si120", "method": "Quenched from the melt with the learned potential PET-MAD, and partly relaxed in r²SCAN with the channel's inner planes held. The barriers use this stack's line-up, HSE06 edges for the channel, and dielectric-dependent PBE0 edges for the vibrating glass. The channel is two mirrored halves, whose backs are capped with hydrogen and face each other across a gap.", "check_against_measurements": {"summary": "Barriers for holes were compared with 18 photoemission values from three groups, mostly of simple oxides on GaN. A change of insulator within one group's values was 0.63 eV off, against 1.03 eV for predicting no change, but among the metal oxides alone it was hardly better than predicting no change. Barriers for electrons failed the same check (1.6 eV off, no better than no change), and oxynitrides, the interface's own dipole and the other properties are unchecked.", "properties": {"barrier for holes": {"bar": "missed, with an error in a change of 0.63 eV, where 0.5 was allowed and predicting no change gives 1.03", "least_change_taken_as_resolved": "0.65 eV"}}, "failed": {"barrier for electrons": "an error in a change of 1.63 eV, against a bar of 0.50 and 1.60 for predicting no change"}}, "known_limit": "Against 12 measured cases on GaN and SiC, ten of this method's conduction edges were within about 0.8 eV, as often high as low. MgO's was about 3 eV too low, and that of an oxide of Al and Ti 1.5 eV too high. So a change in the barrier for electrons between insulators was no better than predicting none.", "caveats": ["By our own rule, a cell is partly crystallised if its cations' strongest Bragg peak is over half a perfect crystal's. Glassy ones have 0.15 to 0.4 of it, and some lie between.", "The hybrid's gaps of these glasses can miss those of real films by about 2 eV either way. Silica's is 9.9 eV against a measured 8.9 (Afanas'ev and Stesmans, 2000), and MgO's barriers on GaN are 2.3 eV for holes and 0.1 for electrons, against a measured 1.2 and 2.8 (Supardan and colleagues, 2019)."], "quench_ps": 14.1, "partly_crystallised": false, "strongest_bragg_peak_of_the_cations": 0.327, "barriers_ev": {"electrons": 0.165, "holes": 2.148}, "r2scan_gap_at_one_k_point_ev": 2.047, "largest_force_left_ev_angstrom": 0.097, "structure_from_learned_potential": {"lattice_angstrom": [[9.228, 5.328, 0.0], [-9.228, 5.328, 0.0], [0.0, 0.0, 43.747]], "sites_fractional": [["Si", 0.9977, 0.4989, 0.6258], ["Si", 0.168, 0.8348, 0.6277], ["Si", 0.9958, 0.9993, 0.6269], ["Si", 0.167, 0.3372, 0.6269], ["Si", 0.3323, 0.6702, 0.6266], ["Si", 0.3287, 0.1664, 0.6282], ["Si", 0.5068, 0.505, 0.6275], ["Si", 0.6628, 0.8305, 0.626], ["Si", 0.4998, 0.0003, 0.626], ["Si", 0.6649, 0.3353, 0.6284], ["Si", 0.8347, 0.6678, 0.6258], ["Si", 0.8342, 0.1665, 0.6268], ["C", 0.165, 0.6673, 0.6123], ["C", 0.3328, 0.0023, 0.6128], ["C", 0.1643, 0.1682, 0.6131], ["C", 0.3366, 0.5034, 0.6135], ["C", 0.4976, 0.8334, 0.6116], ["C", 0.4973, 0.3331, 0.6136], ["C", 0.6683, 0.6671, 0.6114], ["C", 0.8308, 0.999, 0.612], ["C", 0.667, 0.1689, 0.6132], ["C", 0.8318, 0.4994, 0.6123], ["C", 0.0019, 0.835, 0.6127], ["C", 0.0005, 0.3338, 0.612], ["Si", 0.1663, 0.6671, 0.569], ["Si", 0.3331, 0.0006, 0.5693], ["Si", 0.1662, 0.1671, 0.5694], ["Si", 0.3342, 0.5007, 0.5694], ["Si", 0.4994, 0.8332, 0.5687], ["Si", 0.4994, 0.3331, 0.5697], ["Si", 0.6668, 0.6664, 0.5687], ["Si", 0.8329, 0.9999, 0.569], ["Si", 0.6667, 0.1672, 0.5695], ["Si", 0.8328, 0.4996, 0.569], ["Si", 0.0005, 0.8336, 0.5692], ["Si", 0.0001, 0.3331, 0.5689], ["C", 0.1667, 0.5, 0.5546], ["C", 0.3333, 0.8333, 0.5546], ["C", 0.1667, 1.0, 0.5546], ["C", 0.3333, 0.3333, 0.5546], ["C", 0.5, 0.6667, 0.5546], ["C", 0.5, 0.1667, 0.5546], ["C", 0.6667, 0.5, 0.5546], ["C", 0.8333, 0.8333, 0.5546], ["C", 0.6667, 1.0, 0.5546], ["C", 0.8333, 0.3333, 0.5546], ["C", 0.0, 0.6667, 0.5546], ["C", 0.0, 0.1667, 0.5546], ["Si", 0.1667, 0.5, 0.5113], ["Si", 0.3333, 0.8333, 0.5113], ["Si", 0.1667, 1.0, 0.5113], ["Si", 0.3333, 0.3333, 0.5113], ["Si", 0.5, 0.6667, 0.5113], ["Si", 0.5, 0.1667, 0.5113], ["Si", 0.6667, 0.5, 0.5113], ["Si", 0.8333, 0.8333, 0.5113], ["Si", 0.6667, 1.0, 0.5113], ["Si", 0.8333, 0.3333, 0.5113], ["Si", 0.0, 0.6667, 0.5113], ["Si", 0.0, 0.1667, 0.5113], ["C", 0.1667, 0.6667, 0.4969], ["C", 0.3333, 0.0, 0.4969], ["C", 0.1667, 0.1667, 0.4969], ["C", 0.3333, 0.5, 0.4969], ["C", 0.5, 0.8333, 0.4969], ["C", 0.5, 0.3333, 0.4969], ["C", 0.6667, 0.6667, 0.4969], ["C", 0.8333, 0.0, 0.4969], ["C", 0.6667, 0.1667, 0.4969], ["C", 0.8333, 0.5, 0.4969], ["C", 0.0, 0.8333, 0.4969], ["C", 0.0, 0.3333, 0.4969], ["Si", 0.1667, 0.6667, 0.4537], ["Si", 0.3333, 0.0, 0.4537], ["Si", 0.1667, 0.1667, 0.4537], ["Si", 0.3333, 0.5, 0.4537], ["Si", 0.5, 0.8333, 0.4537], ["Si", 0.5, 0.3333, 0.4537], ["Si", 0.6667, 0.6667, 0.4537], ["Si", 0.8333, 0.0, 0.4537], ["Si", 0.6667, 0.1667, 0.4537], ["Si", 0.8333, 0.5, 0.4537], ["Si", 0.0, 0.8333, 0.4537], ["Si", 0.0, 0.3333, 0.4537], ["C", 1.0, 0.5, 0.4395], ["C", 0.1667, 0.8333, 0.4395], ["C", 0.0, 0.0, 0.4395], ["C", 0.1667, 0.3333, 0.4395], ["C", 0.3333, 0.6667, 0.4395], ["C", 0.3333, 0.1667, 0.4395], ["C", 0.5, 0.5, 0.4395], ["C", 0.6667, 0.8333, 0.4395], ["C", 0.5, 1.0, 0.4395], ["C", 0.6667, 0.3333, 0.4395], ["C", 0.8333, 0.6667, 0.4395], ["C", 0.8333, 0.1667, 0.4395], ["Si", 1.0, 0.5, 0.3962], ["Si", 0.1667, 0.8333, 0.3962], ["Si", 0.0, 0.0, 0.3962], ["Si", 0.1667, 0.3333, 0.3962], ["Si", 0.3333, 0.6667, 0.3962], ["Si", 0.3333, 0.1667, 0.3962], ["Si", 0.5, 0.5, 0.3962], ["Si", 0.6667, 0.8333, 0.3962], ["Si", 0.5, 1.0, 0.3962], ["Si", 0.6667, 0.3333, 0.3962], ["Si", 0.8333, 0.6667, 0.3962], ["Si", 0.8333, 0.1667, 0.3962], ["C", 0.1667, 0.6667, 0.3818], ["C", 0.3333, 0.0, 0.3818], ["C", 0.1667, 0.1667, 0.3818], ["C", 0.3333, 0.5, 0.3818], ["C", 0.5, 0.8333, 0.3818], ["C", 0.5, 0.3333, 0.3818], ["C", 0.6667, 0.6667, 0.3818], ["C", 0.8333, 0.0, 0.3818], ["C", 0.6667, 0.1667, 0.3818], ["C", 0.8333, 0.5, 0.3818], ["C", 0.0, 0.8333, 0.3818], ["C", 0.0, 0.3333, 0.3818], ["H", 0.1667, 0.6667, 0.3573], ["H", 0.3333, 0.0, 0.3573], ["H", 0.1667, 0.1667, 0.3573], ["H", 0.3333, 0.5, 0.3573], ["H", 0.5, 0.8333, 0.3573], ["H", 0.5, 0.3333, 0.3573], ["H", 0.6667, 0.6667, 0.3573], ["H", 0.8333, 0.0, 0.3573], ["H", 0.6667, 0.1667, 0.3573], ["H", 0.8333, 0.5, 0.3573], ["H", 0.0, 0.8333, 0.3573], ["H", 0.0, 0.3333, 0.3573], ["Si", 0.0003, 0.502, 0.0013], ["Si", 0.1669, 0.8353, 0.0], ["Si", 0.9994, 0.0032, 0.0], ["Si", 0.169, 0.3356, 0.9995], ["Si", 0.3339, 0.6692, 0.0011], ["Si", 0.3332, 0.1684, 0.9993], ["Si", 0.499, 0.5032, 0.9988], ["Si", 0.665, 0.8355, 0.0002], ["Si", 0.5004, 0.0011, 0.0008], ["Si", 0.6681, 0.3362, 0.0005], ["Si", 0.8319, 0.6673, 0.9985], ["Si", 0.8311, 0.1664, 0.9995], ["C", 0.1672, 0.669, 0.0149], ["C", 0.3335, 0.0013, 0.0142], ["C", 0.1667, 0.1687, 0.0142], ["C", 0.3335, 0.502, 0.0144], ["C", 0.4996, 0.8348, 0.015], ["C", 0.5007, 0.3368, 0.0134], ["C", 0.6656, 0.6684, 0.0137], ["C", 0.832, 0.0013, 0.0144], ["C", 0.6667, 0.1683, 0.0145], ["C", 0.8337, 0.5021, 0.0145], ["C", 0.9997, 0.8351, 0.0134], ["C", 0.9995, 0.3329, 0.0134], ["Si", 0.1669, 0.6673, 0.0578], ["Si", 0.3332, 0.0002, 0.0574], ["Si", 0.1667, 0.1671, 0.0573], ["Si", 0.3336, 0.5002, 0.0575], ["Si", 0.5, 0.8335, 0.0579], ["Si", 0.5001, 0.3342, 0.0571], ["Si", 0.6664, 0.6668, 0.0571], ["Si", 0.833, 0.0002, 0.0575], ["Si", 0.6667, 0.1669, 0.0576], ["Si", 0.8332, 0.5005, 0.0576], ["Si", 0.9999, 0.8336, 0.0571], ["Si", 0.9998, 0.3328, 0.0572], ["C", 0.1667, 0.5, 0.0718], ["C", 0.3333, 0.8333, 0.0718], ["C", 0.1667, 1.0, 0.0718], ["C", 0.3333, 0.3333, 0.0718], ["C", 0.5, 0.6667, 0.0718], ["C", 0.5, 0.1667, 0.0718], ["C", 0.6667, 0.5, 0.0718], ["C", 0.8333, 0.8333, 0.0718], ["C", 0.6667, 1.0, 0.0718], ["C", 0.8333, 0.3333, 0.0718], ["C", 0.0, 0.6667, 0.0718], ["C", 0.0, 0.1667, 0.0718], ["Si", 0.1667, 0.5, 0.1151], ["Si", 0.3333, 0.8333, 0.1151], ["Si", 0.1667, 1.0, 0.1151], ["Si", 0.3333, 0.3333, 0.1151], ["Si", 0.5, 0.6667, 0.1151], ["Si", 0.5, 0.1667, 0.1151], ["Si", 0.6667, 0.5, 0.1151], ["Si", 0.8333, 0.8333, 0.1151], ["Si", 0.6667, 1.0, 0.1151], ["Si", 0.8333, 0.3333, 0.1151], ["Si", 0.0, 0.6667, 0.1151], ["Si", 0.0, 0.1667, 0.1151], ["C", 0.1667, 0.6667, 0.1295], ["C", 0.3333, 0.0, 0.1295], ["C", 0.1667, 0.1667, 0.1295], ["C", 0.3333, 0.5, 0.1295], ["C", 0.5, 0.8333, 0.1295], ["C", 0.5, 0.3333, 0.1295], ["C", 0.6667, 0.6667, 0.1295], ["C", 0.8333, 0.0, 0.1295], ["C", 0.6667, 0.1667, 0.1295], ["C", 0.8333, 0.5, 0.1295], ["C", 0.0, 0.8333, 0.1295], ["C", 0.0, 0.3333, 0.1295], ["Si", 0.1667, 0.6667, 0.1727], ["Si", 0.3333, 0.0, 0.1727], ["Si", 0.1667, 0.1667, 0.1727], ["Si", 0.3333, 0.5, 0.1727], ["Si", 0.5, 0.8333, 0.1727], ["Si", 0.5, 0.3333, 0.1727], ["Si", 0.6667, 0.6667, 0.1727], ["Si", 0.8333, 0.0, 0.1727], ["Si", 0.6667, 0.1667, 0.1727], ["Si", 0.8333, 0.5, 0.1727], ["Si", 0.0, 0.8333, 0.1727], ["Si", 0.0, 0.3333, 0.1727], ["C", 1.0, 0.5, 0.1869], ["C", 0.1667, 0.8333, 0.1869], ["C", 0.0, 0.0, 0.1869], ["C", 0.1667, 0.3333, 0.1869], ["C", 0.3333, 0.6667, 0.1869], ["C", 0.3333, 0.1667, 0.1869], ["C", 0.5, 0.5, 0.1869], ["C", 0.6667, 0.8333, 0.1869], ["C", 0.5, 1.0, 0.1869], ["C", 0.6667, 0.3333, 0.1869], ["C", 0.8333, 0.6667, 0.1869], ["C", 0.8333, 0.1667, 0.1869], ["Si", 1.0, 0.5, 0.2302], ["Si", 0.1667, 0.8333, 0.2302], ["Si", 0.0, 0.0, 0.2302], ["Si", 0.1667, 0.3333, 0.2302], ["Si", 0.3333, 0.6667, 0.2302], ["Si", 0.3333, 0.1667, 0.2302], ["Si", 0.5, 0.5, 0.2302], ["Si", 0.6667, 0.8333, 0.2302], ["Si", 0.5, 1.0, 0.2302], ["Si", 0.6667, 0.3333, 0.2302], ["Si", 0.8333, 0.6667, 0.2302], ["Si", 0.8333, 0.1667, 0.2302], ["C", 0.1667, 0.6667, 0.2446], ["C", 0.3333, 0.0, 0.2446], ["C", 0.1667, 0.1667, 0.2446], ["C", 0.3333, 0.5, 0.2446], ["C", 0.5, 0.8333, 0.2446], ["C", 0.5, 0.3333, 0.2446], ["C", 0.6667, 0.6667, 0.2446], ["C", 0.8333, 0.0, 0.2446], ["C", 0.6667, 0.1667, 0.2446], ["C", 0.8333, 0.5, 0.2446], ["C", 0.0, 0.8333, 0.2446], ["C", 0.0, 0.3333, 0.2446], ["H", 0.1667, 0.6667, 0.2691], ["H", 0.3333, 0.0, 0.2691], ["H", 0.1667, 0.1667, 0.2691], ["H", 0.3333, 0.5, 0.2691], ["H", 0.5, 0.8333, 0.2691], ["H", 0.5, 0.3333, 0.2691], ["H", 0.6667, 0.6667, 0.2691], ["H", 0.8333, 0.0, 0.2691], ["H", 0.6667, 0.1667, 0.2691], ["H", 0.8333, 0.5, 0.2691], ["H", 0.0, 0.8333, 0.2691], ["H", 0.0, 0.3333, 0.2691], ["O", 0.8045, 0.5084, 0.7205], ["O", 0.5122, 0.165, 0.8459], ["O", 0.3174, 0.675, 0.6646], ["Y", 0.384, 0.4541, 0.836], ["Y", 0.2891, 0.0264, 0.9255], ["O", 0.3113, 0.2489, 0.8056], ["O", 0.2946, 0.4988, 0.7179], ["O", 0.4903, 0.5095, 0.9609], ["O", 0.0122, 0.5158, 0.964], ["O", 0.597, 0.4427, 0.815], ["O", 0.1979, 0.7656, 0.8514], ["O", 0.9211, 0.6231, 0.8437], ["O", 0.8154, 0.8519, 0.9105], ["Nb", 0.3796, 0.114, 0.816], ["O", 0.1601, 0.0137, 0.8351], ["O", 0.1868, 0.35, 0.9621], ["O", 0.0075, 0.41, 0.7204], ["O", 0.335, 0.9845, 0.7171], ["Y", 0.0548, 0.5355, 0.8658], ["Y", 0.588, 0.0247, 0.76], ["O", 0.7414, 0.9193, 0.7669], ["Y", 0.7896, 0.9688, 0.6943], ["O", 0.1833, 0.5279, 0.9121], ["O", 0.4922, 0.9858, 0.6635], ["O", 0.1389, 0.0384, 0.896], ["Nb", 0.0654, 0.0903, 0.8626], ["O", 0.9781, 0.1558, 0.9038], ["O", 0.3213, 0.9229, 0.8056], ["Nb", 0.1358, 0.6572, 0.9353], ["O", 0.4874, 0.1701, 0.7789], ["O", 0.1686, 0.2799, 0.8526], ["Nb", 0.7304, 0.5948, 0.8395], ["Nb", 0.8691, 0.0197, 0.9306], ["Nb", 0.321, 0.4767, 0.9312], ["O", 0.0169, 0.6486, 0.9063], ["O", 0.9783, 0.0091, 0.7249], ["O", 0.84, 0.7749, 0.8066], ["O", 0.2836, 0.5852, 0.8442], ["O", 0.744, 0.2644, 0.7575], ["O", 0.5957, 0.6696, 0.841], ["O", 0.8082, 0.3062, 0.9012], ["O", 0.6667, 0.3458, 0.6657], ["O", 0.657, 0.8438, 0.9624], ["O", 0.8308, 0.6647, 0.6633], ["Nb", 0.9094, 0.9069, 0.7611], ["O", 0.9996, 0.4872, 0.6634], ["O", 0.6826, 0.5334, 0.8793], ["O", 0.5314, 0.9018, 0.8524], ["Y", 0.3545, 0.3517, 0.6964], ["O", 0.168, 0.6585, 0.7846], ["Nb", 0.866, 0.3074, 0.7948], ["Y", 0.3364, 0.6476, 0.7591], ["O", 0.3092, 0.1636, 0.6661], ["O", 0.718, 0.1128, 0.807], ["O", 0.4791, 0.8018, 0.7941], ["O", 0.1808, 0.843, 0.6655], ["O", 0.3296, 0.1633, 0.9629], ["O", 0.491, 0.6773, 0.9158], ["O", 0.3366, 0.6757, 0.963], ["O", 0.8216, 0.6587, 0.9621], ["O", 0.7546, 0.7441, 0.72], ["Y", 0.709, 0.1413, 0.8605], ["O", 0.0155, 0.8031, 0.758], ["O", 0.6708, 0.0113, 0.9136], ["O", 0.8409, 0.1667, 0.664], ["O", 0.9895, 0.9948, 0.6642], ["O", 0.1687, 0.8286, 0.962], ["O", 0.3205, 0.4651, 0.7855], ["Y", 0.6841, 0.6279, 0.9241], ["O", 0.6781, 0.3321, 0.9629], ["O", 0.6953, 0.08, 0.7165], ["O", 0.2399, 0.2222, 0.7384], ["Nb", 0.1896, 0.2645, 0.7751], ["O", 0.5081, 0.998, 0.963], ["Y", 0.1425, 0.985, 0.6967], ["Nb", 0.5036, 0.8454, 0.932], ["O", 0.0384, 0.0623, 0.7857], ["O", 0.5264, 0.5123, 0.6656], ["Nb", 0.7022, 0.5816, 0.6976], ["Nb", 0.1546, 0.5048, 0.6921], ["Y", 0.0091, 0.6003, 0.748], ["O", 0.8628, 0.487, 0.7879], ["O", 0.0285, 0.3078, 0.779], ["Nb", 0.6844, 0.2078, 0.9321], ["O", 0.6499, 0.8169, 0.6624], ["O", 0.4711, 0.8267, 0.7262], ["O", 0.1935, 0.6829, 0.7148], ["O", 0.8674, 0.0282, 0.8509], ["Nb", 0.3703, 0.8606, 0.6952], ["Y", 0.6362, 0.3949, 0.766], ["Y", 0.7886, 0.2928, 0.6985], ["O", 0.8948, 0.3423, 0.8381], ["Nb", 0.362, 0.7803, 0.8315], ["O", 0.3311, 0.829, 0.9168], ["Y", 0.703, 0.8794, 0.8179], ["Y", 0.0694, 0.7919, 0.8121], ["O", 0.82, 0.1583, 0.9614], ["O", 0.1784, 0.3599, 0.6651], ["O", 0.5433, 0.4446, 0.725], ["O", 0.9894, 0.0122, 0.9628], ["O", 0.361, 0.3914, 0.902], ["O", 0.5181, 0.1496, 0.911]]}, "structure_after_r2scan": {"lattice_angstrom": [[9.228, 5.328, 0.0], [-9.228, 5.328, 0.0], [0.0, 0.0, 43.747]], "sites_fractional": [["Si", 0.9973, 0.4975, 0.6253], ["Si", 0.1676, 0.833, 0.6272], ["Si", 0.9963, 0.9986, 0.6261], ["Si", 0.1661, 0.3352, 0.6261], ["Si", 0.3314, 0.6679, 0.6263], ["Si", 0.3292, 0.1655, 0.6274], ["Si", 0.5064, 0.5028, 0.6271], ["Si", 0.6613, 0.8281, 0.6255], ["Si", 0.4987, 0.9978, 0.6262], ["Si", 0.6653, 0.3337, 0.6283], ["Si", 0.834, 0.6663, 0.6258], ["Si", 0.8333, 0.1642, 0.6265], ["C", 0.1646, 0.6659, 0.612], ["C", 0.3328, 0.0008, 0.6127], ["C", 0.1644, 0.1672, 0.6125], ["C", 0.3364, 0.502, 0.6133], ["C", 0.4967, 0.8319, 0.6115], ["C", 0.498, 0.3319, 0.6133], ["C", 0.6679, 0.6655, 0.6113], ["C", 0.8301, 0.9972, 0.6118], ["C", 0.666, 0.1667, 0.6133], ["C", 0.8316, 0.4985, 0.6122], ["C", 0.0012, 0.8333, 0.6126], ["C", 0.9993, 0.3319, 0.6117], ["Si", 0.1663, 0.6668, 0.5689], ["Si", 0.3332, 0.0003, 0.5693], ["Si", 0.1662, 0.1669, 0.5691], ["Si", 0.3344, 0.5006, 0.5693], ["Si", 0.4991, 0.8329, 0.5687], ["Si", 0.4996, 0.3328, 0.5695], ["Si", 0.6668, 0.6661, 0.5687], ["Si", 0.8327, 0.9995, 0.5689], ["Si", 0.6664, 0.1668, 0.5695], ["Si", 0.8327, 0.4994, 0.569], ["Si", 0.0003, 0.8331, 0.5692], ["Si", 0.9998, 0.3326, 0.5688], ["C", 0.1667, 0.5, 0.5546], ["C", 0.3333, 0.8333, 0.5546], ["C", 0.1667, 1.0, 0.5546], ["C", 0.3333, 0.3333, 0.5546], ["C", 0.5, 0.6667, 0.5546], ["C", 0.5, 0.1667, 0.5546], ["C", 0.6667, 0.5, 0.5546], ["C", 0.8333, 0.8333, 0.5546], ["C", 0.6667, 1.0, 0.5546], ["C", 0.8333, 0.3333, 0.5546], ["C", 0.0, 0.6667, 0.5546], ["C", 0.0, 0.1667, 0.5546], ["Si", 0.1667, 0.5, 0.5113], ["Si", 0.3333, 0.8333, 0.5113], ["Si", 0.1667, 1.0, 0.5113], ["Si", 0.3333, 0.3333, 0.5113], ["Si", 0.5, 0.6667, 0.5113], ["Si", 0.5, 0.1667, 0.5113], ["Si", 0.6667, 0.5, 0.5113], ["Si", 0.8333, 0.8333, 0.5113], ["Si", 0.6667, 1.0, 0.5113], ["Si", 0.8333, 0.3333, 0.5113], ["Si", 0.0, 0.6667, 0.5113], ["Si", 0.0, 0.1667, 0.5113], ["C", 0.1667, 0.6667, 0.4969], ["C", 0.3333, 0.0, 0.4969], ["C", 0.1667, 0.1667, 0.4969], ["C", 0.3333, 0.5, 0.4969], ["C", 0.5, 0.8333, 0.4969], ["C", 0.5, 0.3333, 0.4969], ["C", 0.6667, 0.6667, 0.4969], ["C", 0.8333, 0.0, 0.4969], ["C", 0.6667, 0.1667, 0.4969], ["C", 0.8333, 0.5, 0.4969], ["C", 0.0, 0.8333, 0.4969], ["C", 0.0, 0.3333, 0.4969], ["Si", 0.1667, 0.6667, 0.4537], ["Si", 0.3333, 0.0, 0.4537], ["Si", 0.1667, 0.1667, 0.4537], ["Si", 0.3333, 0.5, 0.4537], ["Si", 0.5, 0.8333, 0.4537], ["Si", 0.5, 0.3333, 0.4537], ["Si", 0.6667, 0.6667, 0.4537], ["Si", 0.8333, 0.0, 0.4537], ["Si", 0.6667, 0.1667, 0.4537], ["Si", 0.8333, 0.5, 0.4537], ["Si", 0.0, 0.8333, 0.4537], ["Si", 0.0, 0.3333, 0.4537], ["C", 1.0, 0.5, 0.4395], ["C", 0.1667, 0.8333, 0.4395], ["C", 0.0, 0.0, 0.4395], ["C", 0.1667, 0.3333, 0.4395], ["C", 0.3333, 0.6667, 0.4395], ["C", 0.3333, 0.1667, 0.4395], ["C", 0.5, 0.5, 0.4395], ["C", 0.6667, 0.8333, 0.4395], ["C", 0.5, 1.0, 0.4395], ["C", 0.6667, 0.3333, 0.4395], ["C", 0.8333, 0.6667, 0.4395], ["C", 0.8333, 0.1667, 0.4395], ["Si", 1.0, 0.5, 0.3962], ["Si", 0.1667, 0.8333, 0.3962], ["Si", 0.0, 0.0, 0.3962], ["Si", 0.1667, 0.3333, 0.3962], ["Si", 0.3333, 0.6667, 0.3962], ["Si", 0.3333, 0.1667, 0.3962], ["Si", 0.5, 0.5, 0.3962], ["Si", 0.6667, 0.8333, 0.3962], ["Si", 0.5, 1.0, 0.3962], ["Si", 0.6667, 0.3333, 0.3962], ["Si", 0.8333, 0.6667, 0.3962], ["Si", 0.8333, 0.1667, 0.3962], ["C", 0.1667, 0.6667, 0.3818], ["C", 0.3333, 0.0, 0.3818], ["C", 0.1667, 0.1667, 0.3818], ["C", 0.3333, 0.5, 0.3818], ["C", 0.5, 0.8333, 0.3818], ["C", 0.5, 0.3333, 0.3818], ["C", 0.6667, 0.6667, 0.3818], ["C", 0.8333, 0.0, 0.3818], ["C", 0.6667, 0.1667, 0.3818], ["C", 0.8333, 0.5, 0.3818], ["C", 0.0, 0.8333, 0.3818], ["C", 0.0, 0.3333, 0.3818], ["H", 0.1667, 0.6667, 0.3573], ["H", 0.3333, 0.0, 0.3573], ["H", 0.1667, 0.1667, 0.3573], ["H", 0.3333, 0.5, 0.3573], ["H", 0.5, 0.8333, 0.3573], ["H", 0.5, 0.3333, 0.3573], ["H", 0.6667, 0.6667, 0.3573], ["H", 0.8333, 0.0, 0.3573], ["H", 0.6667, 0.1667, 0.3573], ["H", 0.8333, 0.5, 0.3573], ["H", 0.0, 0.8333, 0.3573], ["H", 0.0, 0.3333, 0.3573], ["Si", 0.0014, 0.5011, 0.0012], ["Si", 0.1676, 0.8339, 0.9998], ["Si", 0.0003, 0.0011, 0.0002], ["Si", 0.1692, 0.3341, 0.9999], ["Si", 0.3349, 0.668, 0.0012], ["Si", 0.3342, 0.1673, 0.9991], ["Si", 0.4998, 0.5017, 0.9992], ["Si", 0.6659, 0.8339, 0.0005], ["Si", 0.5009, 0.0001, 0.0003], ["Si", 0.6689, 0.3347, 0.0001], ["Si", 0.8326, 0.6658, 0.9986], ["Si", 0.8328, 0.1649, 0.9997], ["C", 0.1681, 0.668, 0.0148], ["C", 0.3342, 0.0002, 0.0139], ["C", 0.1675, 0.1673, 0.0141], ["C", 0.3341, 0.5009, 0.0145], ["C", 0.5004, 0.8342, 0.0148], ["C", 0.5017, 0.3354, 0.0133], ["C", 0.6666, 0.6674, 0.0138], ["C", 0.8331, 0.0, 0.0144], ["C", 0.6675, 0.1671, 0.0141], ["C", 0.8343, 0.5005, 0.0143], ["C", 0.0005, 0.8336, 0.0134], ["C", 0.0002, 0.3321, 0.0135], ["Si", 0.167, 0.6672, 0.0578], ["Si", 0.3333, 0.9999, 0.0573], ["Si", 0.1669, 0.1667, 0.0573], ["Si", 0.3336, 0.5001, 0.0576], ["Si", 0.4999, 0.8334, 0.0578], ["Si", 0.5003, 0.3339, 0.057], ["Si", 0.6665, 0.6666, 0.0571], ["Si", 0.8331, 0.9999, 0.0575], ["Si", 0.6668, 0.1666, 0.0575], ["Si", 0.8332, 0.5001, 0.0574], ["Si", 0.0, 0.8332, 0.057], ["Si", 0.9998, 0.3326, 0.0573], ["C", 0.1667, 0.5, 0.0718], ["C", 0.3333, 0.8333, 0.0718], ["C", 0.1667, 1.0, 0.0718], ["C", 0.3333, 0.3333, 0.0718], ["C", 0.5, 0.6667, 0.0718], ["C", 0.5, 0.1667, 0.0718], ["C", 0.6667, 0.5, 0.0718], ["C", 0.8333, 0.8333, 0.0718], ["C", 0.6667, 1.0, 0.0718], ["C", 0.8333, 0.3333, 0.0718], ["C", 0.0, 0.6667, 0.0718], ["C", 0.0, 0.1667, 0.0718], ["Si", 0.1667, 0.5, 0.1151], ["Si", 0.3333, 0.8333, 0.1151], ["Si", 0.1667, 1.0, 0.1151], ["Si", 0.3333, 0.3333, 0.1151], ["Si", 0.5, 0.6667, 0.1151], ["Si", 0.5, 0.1667, 0.1151], ["Si", 0.6667, 0.5, 0.1151], ["Si", 0.8333, 0.8333, 0.1151], ["Si", 0.6667, 1.0, 0.1151], ["Si", 0.8333, 0.3333, 0.1151], ["Si", 0.0, 0.6667, 0.1151], ["Si", 0.0, 0.1667, 0.1151], ["C", 0.1667, 0.6667, 0.1295], ["C", 0.3333, 0.0, 0.1295], ["C", 0.1667, 0.1667, 0.1295], ["C", 0.3333, 0.5, 0.1295], ["C", 0.5, 0.8333, 0.1295], ["C", 0.5, 0.3333, 0.1295], ["C", 0.6667, 0.6667, 0.1295], ["C", 0.8333, 0.0, 0.1295], ["C", 0.6667, 0.1667, 0.1295], ["C", 0.8333, 0.5, 0.1295], ["C", 0.0, 0.8333, 0.1295], ["C", 0.0, 0.3333, 0.1295], ["Si", 0.1667, 0.6667, 0.1727], ["Si", 0.3333, 0.0, 0.1727], ["Si", 0.1667, 0.1667, 0.1727], ["Si", 0.3333, 0.5, 0.1727], ["Si", 0.5, 0.8333, 0.1727], ["Si", 0.5, 0.3333, 0.1727], ["Si", 0.6667, 0.6667, 0.1727], ["Si", 0.8333, 0.0, 0.1727], ["Si", 0.6667, 0.1667, 0.1727], ["Si", 0.8333, 0.5, 0.1727], ["Si", 0.0, 0.8333, 0.1727], ["Si", 0.0, 0.3333, 0.1727], ["C", 1.0, 0.5, 0.1869], ["C", 0.1667, 0.8333, 0.1869], ["C", 0.0, 0.0, 0.1869], ["C", 0.1667, 0.3333, 0.1869], ["C", 0.3333, 0.6667, 0.1869], ["C", 0.3333, 0.1667, 0.1869], ["C", 0.5, 0.5, 0.1869], ["C", 0.6667, 0.8333, 0.1869], ["C", 0.5, 1.0, 0.1869], ["C", 0.6667, 0.3333, 0.1869], ["C", 0.8333, 0.6667, 0.1869], ["C", 0.8333, 0.1667, 0.1869], ["Si", 1.0, 0.5, 0.2302], ["Si", 0.1667, 0.8333, 0.2302], ["Si", 0.0, 0.0, 0.2302], ["Si", 0.1667, 0.3333, 0.2302], ["Si", 0.3333, 0.6667, 0.2302], ["Si", 0.3333, 0.1667, 0.2302], ["Si", 0.5, 0.5, 0.2302], ["Si", 0.6667, 0.8333, 0.2302], ["Si", 0.5, 1.0, 0.2302], ["Si", 0.6667, 0.3333, 0.2302], ["Si", 0.8333, 0.6667, 0.2302], ["Si", 0.8333, 0.1667, 0.2302], ["C", 0.1667, 0.6667, 0.2446], ["C", 0.3333, 0.0, 0.2446], ["C", 0.1667, 0.1667, 0.2446], ["C", 0.3333, 0.5, 0.2446], ["C", 0.5, 0.8333, 0.2446], ["C", 0.5, 0.3333, 0.2446], ["C", 0.6667, 0.6667, 0.2446], ["C", 0.8333, 0.0, 0.2446], ["C", 0.6667, 0.1667, 0.2446], ["C", 0.8333, 0.5, 0.2446], ["C", 0.0, 0.8333, 0.2446], ["C", 0.0, 0.3333, 0.2446], ["H", 0.1667, 0.6667, 0.2691], ["H", 0.3333, 0.0, 0.2691], ["H", 0.1667, 0.1667, 0.2691], ["H", 0.3333, 0.5, 0.2691], ["H", 0.5, 0.8333, 0.2691], ["H", 0.5, 0.3333, 0.2691], ["H", 0.6667, 0.6667, 0.2691], ["H", 0.8333, 0.0, 0.2691], ["H", 0.6667, 0.1667, 0.2691], ["H", 0.8333, 0.5, 0.2691], ["H", 0.0, 0.8333, 0.2691], ["H", 0.0, 0.3333, 0.2691], ["O", 0.7995, 0.4876, 0.7202], ["O", 0.4957, 0.1511, 0.8452], ["O", 0.3148, 0.6698, 0.6644], ["Y", 0.3793, 0.4354, 0.8321], ["Y", 0.3049, 0.0271, 0.9259], ["O", 0.3036, 0.2253, 0.8012], ["O", 0.2923, 0.4948, 0.717], ["O", 0.4917, 0.5073, 0.9613], ["O", 0.0141, 0.5129, 0.9638], ["O", 0.59, 0.4256, 0.814], ["O", 0.1903, 0.7426, 0.8524], ["O", 0.911, 0.5917, 0.8443], ["O", 0.816, 0.8419, 0.9109], ["Nb", 0.3634, 0.0867, 0.8147], ["O", 0.1556, 0.9937, 0.8336], ["O", 0.1845, 0.3454, 0.9625], ["O", 0.0007, 0.3901, 0.7191], ["O", 0.3296, 0.9765, 0.7166], ["Y", 0.0441, 0.5102, 0.8677], ["Y", 0.5862, 0.0031, 0.761], ["O", 0.7313, 0.8895, 0.7695], ["Y", 0.7917, 0.959, 0.6925], ["O", 0.1867, 0.524, 0.9123], ["O", 0.4893, 0.9806, 0.6639], ["O", 0.1485, 0.019, 0.8954], ["Nb", 0.0702, 0.0743, 0.8634], ["O", 0.9899, 0.1426, 0.9038], ["O", 0.312, 0.8959, 0.8061], ["Nb", 0.1384, 0.6544, 0.9353], ["O", 0.4761, 0.1407, 0.7779], ["O", 0.1772, 0.2617, 0.8517], ["Nb", 0.7241, 0.5754, 0.8397], ["Nb", 0.872, 0.0107, 0.9306], ["Nb", 0.3207, 0.4692, 0.9322], ["O", 0.0167, 0.6403, 0.9065], ["O", 0.9669, 0.9753, 0.724], ["O", 0.8335, 0.7532, 0.8116], ["O", 0.2751, 0.5625, 0.8432], ["O", 0.7379, 0.2418, 0.758], ["O", 0.5833, 0.6457, 0.8413], ["O", 0.8224, 0.3037, 0.9022], ["O", 0.6687, 0.3431, 0.6656], ["O", 0.6577, 0.8411, 0.9626], ["O", 0.8287, 0.661, 0.6635], ["Nb", 0.8969, 0.8785, 0.7603], ["O", 0.9997, 0.4859, 0.6628], ["O", 0.6808, 0.5212, 0.8802], ["O", 0.527, 0.8855, 0.8543], ["Y", 0.3515, 0.3489, 0.6956], ["O", 0.1561, 0.633, 0.7847], ["Nb", 0.857, 0.2846, 0.7964], ["Y", 0.3292, 0.6324, 0.7596], ["O", 0.3107, 0.1632, 0.6652], ["O", 0.7068, 0.091, 0.8084], ["O", 0.4702, 0.7792, 0.7957], ["O", 0.1796, 0.8401, 0.665], ["O", 0.3346, 0.1639, 0.9626], ["O", 0.4921, 0.6709, 0.9159], ["O", 0.3394, 0.6739, 0.963], ["O", 0.8232, 0.6559, 0.9621], ["O", 0.7429, 0.7193, 0.7204], ["Y", 0.6797, 0.1294, 0.8623], ["O", 0.9882, 0.7638, 0.7618], ["O", 0.6769, 0.0049, 0.9139], ["O", 0.8371, 0.1599, 0.6638], ["O", 0.9912, 0.9949, 0.6634], ["O", 0.1727, 0.827, 0.9617], ["O", 0.3122, 0.4428, 0.7827], ["Y", 0.6828, 0.6167, 0.9247], ["O", 0.6787, 0.3291, 0.9621], ["O", 0.6939, 0.0595, 0.717], ["O", 0.2207, 0.2028, 0.7343], ["Nb", 0.1774, 0.2419, 0.7725], ["O", 0.5093, 0.9974, 0.9623], ["Y", 0.1463, 0.9872, 0.6954], ["Nb", 0.5074, 0.8394, 0.9323], ["O", 0.0334, 0.0398, 0.7828], ["O", 0.5255, 0.5061, 0.6653], ["Nb", 0.6992, 0.5615, 0.697], ["Nb", 0.1483, 0.4973, 0.6914], ["Y", 0.9985, 0.5734, 0.7486], ["O", 0.8507, 0.4606, 0.7887], ["O", 0.0197, 0.2863, 0.7795], ["Nb", 0.6964, 0.2068, 0.9327], ["O", 0.6451, 0.8117, 0.6618], ["O", 0.4587, 0.8139, 0.7266], ["O", 0.181, 0.6719, 0.7143], ["O", 0.8771, 0.0068, 0.851], ["Nb", 0.3634, 0.8513, 0.6949], ["Y", 0.624, 0.3675, 0.766], ["Y", 0.7779, 0.2722, 0.6989], ["O", 0.8826, 0.3179, 0.8394], ["Nb", 0.3561, 0.7595, 0.8333], ["O", 0.3361, 0.8247, 0.9165], ["Y", 0.699, 0.8619, 0.8211], ["Y", 0.0584, 0.7636, 0.8135], ["O", 0.8235, 0.1546, 0.9614], ["O", 0.1755, 0.356, 0.6643], ["O", 0.5379, 0.4197, 0.724], ["O", 0.9912, 0.0063, 0.9629], ["O", 0.3587, 0.3754, 0.9048], ["O", 0.5349, 0.1417, 0.9082]]}, "definitions": "The barrier for holes is the channel's valence edge less the insulator's, and that for electrons is the insulator's conduction edge less the channel's. By our own rule, the glass's valence edge passes over one filled level for every 20 anions, which in oxides usually puts it 0.2 to 0.7 eV under the highest, and with nitrogen can put it further. Its conduction edge passes over up to as many empty levels that are spread over fewer than ten atoms.", "run_times": ["r²SCAN and HSE06 on the channel's crystal (8 atoms): 8 s on 16 vCPUs (Intel Xeon).", "melt, quench and vibrations of the glass with PET-MAD, 6 runs (96 atoms): 883 to 2,058 s each on 4 vCPUs (AMD EPYC, Intel Xeon).", "r²SCAN relaxation of the glass in the DFT code, 6 runs (96 atoms): 120 to 1,867 s each on 16 vCPUs (AMD EPYC, Intel Xeon).", "levels of the glass in the DFT code, once with HSE06 and twice with dielectric-dependent PBE0, 6 runs (96 atoms): 196 to 707 s each on 16 vCPUs (AMD EPYC, Intel Xeon).", "melt and quench of the insulator on the channel with PET-MAD, 10 runs (270 atoms): 675 to 1,665 s each on 16 vCPUs (AMD EPYC, Intel Xeon).", "r²SCAN relaxation of the stack in the DFT code, 10 runs (366 atoms): 184 to 508 s each on 16 vCPUs (AMD EPYC, Intel Xeon)."]}